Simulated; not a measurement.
{"formula": "MnPd2", "space_group": "Pnma", "property": "orbital make-up of the electronic states", "method": {"name": "r²SCAN, with Löwdin's projections of the states", "program": "our DFT code", "known_error": "In our tests on 61 crystals, our DFT code and VASP agreed within 0.05 eV on a centre and 1 point on a share nine times in ten, but another choice of orbitals often changes a share by 10 to 60% of itself, and typically moves a centre by 0.1 eV, or by 0.3 for an early metal's d and 0.7 for a metal's p."}, "notes": ["Our DFT code projects the states on free atoms' orbitals, made orthogonal by Löwdin's method, and our own script averages over energy, so counts and shares are approximate.", "A shell's centre is the mean energy of the middle 80% of its filled states, over all its element's atoms, and its marks are the means around their 10% and 90% points. Its count includes its share of the bonds, so a formally empty shell has one too.", "Energies are from the Fermi level, and states are counted down to −12 eV. A shell may have gaps between its marks, so its centre is a mean and needn't be a level. Weight in a distant band can pull a mark far out, and the centre too.", "Densities of states are of both spins, and are converged to about 5%, except beside narrow peaks and in dips. Those at the Fermi level are averaged over about 0.1 eV, so beside a steep edge they take in its tail.", "The remaining notes are on the crystal's structure and ground state.", "r²SCAN can give a metal moments that are too large, or that the real one lacks, and can choose the wrong order.", "r²SCAN's large moments on Mn made several metals' volumes over 5% too large in our tests."], "caution": "Some of these results are doubtful; see the notes after them.", "structure": {"cell": {"a": 5.465, "b": 4.005, "c": 8.144}, "sites": [["Mn", "4c", 0.1465, 0.25, 0.0932], ["Pd", "4c", 0.0956, 0.25, 0.7617], ["Pd", "4c", 0.1428, 0.25, 0.4237]], "relaxed_in": "r²SCAN", "starting_structure": "a calculated one from the Materials Project"}, "values": {"filled_shells": {"Mn 3d": {"electrons_per_atom": 5.4, "centre_eV": -3.14, "lower_mark_eV": -4.8, "upper_mark_eV": -1.3}, "Pd 4d": {"electrons_per_atom": 9.4, "centre_eV": -2.79, "lower_mark_eV": -4.7, "upper_mark_eV": -0.9}}, "states_at_the_fermi_level_per_eV_per_atom": 0.2, "mean_states_per_eV_per_atom_in_ranges_from_the_fermi_level": {"−1.5 to 0 eV": 1.15, "−0.3 to 0 eV": 0.3, "0 to 0.3 eV": 0.25, "0 to 1.5 eV": 0.32}, "shares_at_the_fermi_level_percent": {"Pd 4d": 47, "Mn 3d": 13, "the rest": 40}, "states_at_the_fermi_level_per_eV_per_atom_of_its_element": {"Mn 3d": 0.08, "Pd 4d": 0.14}}, "ground_state": {"method": "r²SCAN", "program": "our DFT code", "energy_above_hull_meV_per_atom": 0, "magnetic_order": "antiferromagnetic"}, "notes_on_the_results": {"notes": ["Within 1.5 eV of the Fermi level the density of states, per eV and atom and averaged over about 0.1 eV, is highest (1.79) at the lower end of that range. Within 1.5 eV of the Fermi level it is lowest (0.20) at −0.05 eV.", "The rest of the states lies in shells that aren't named, such as most elements' outer s, or in no orbital, as between the atoms. At the Fermi level it is so large that the named shells are a poor description. Most metals' empty p shells aren't projected on, so their neighbours' counts and shares take in part of that weight."]}, "run_times": {"this_property": ["Our DFT code, r²SCAN single point with density of states (12 atoms, 315 k-points, 1,536-point k-mesh for the density of states, spin-polarised): 3.4 min on 16 vCPUs (AMD EPYC)."]}}